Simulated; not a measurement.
{"formula": "Sr2YGaS5", "space_group": "Cmc2_1", "property": "dielectric response", "method": {"name": "r²SCAN perturbation theory, at 0 K", "program": "dft", "known_error": "In our tests against measurements, in r²SCAN, electronic permittivities of main-group and closed-shell compounds were typically 4% too high (65 crystals), and static ones under 20 were 4% off (85, mostly measured at room temperature)."}, "notes": ["The indices and the reflectance, at normal incidence, hold well below the gap and above the vibrations, and the polarisability is by Clausius and Mossotti's relation. A single permittivity is a mean over directions, and the single index and the reflectance follow from the mean electronic permittivity. The principal indices are listed lowest first, and the birefringence is their spread.", "Tensors have x along a and y in the plane of a and b, and a Born tensor is that of the atom at its site's listed position, with a row for each direction of the field. An element's sites are numbered in the structure's order.", "The listed frequencies are harmonic, at Γ and transverse, with each degenerate set given once. Stability away from Γ wasn't calculated.", "The static permittivity is for a cell that keeps its shape, so it leaves out any part from a piezoelectric strain.", "The remaining notes are on the crystal's structure and ground state.", "The gap in r²SCAN is typically 20 to 30% too narrow, by our tests."], "caution": "Some of these results are doubtful; see the notes after them.", "structure": {"cell": {"a": 3.94, "b": 17.787, "c": 12.364}, "sites": [["Sr", "4a", 0, 0.1158, 0], ["Sr", "4a", 0, 0.126, 0.3568], ["Y", "4a", 0, 0.2069, 0.6545], ["Ga", "4a", 0, 0.4439, 0.2515], ["S", "4a", 0, 0.0438, 0.6482], ["S", "4a", 0, 0.2935, 0.0069], ["S", "4a", 0, 0.319, 0.3097], ["S", "4a", 0, 0.3542, 0.6755], ["S", "4a", 0, 0.4975, 0.9094]], "relaxed_in": "r²SCAN", "starting_structure": "a calculated one from the Alexandria database"}, "values": {"static_permittivity": 12.5, "electronic_permittivity": 5.12, "ionic_permittivity": 7.41, "refractive_index": 2.26, "principal_refractive_indices": [2.23, 2.238, 2.318], "birefringence": 0.089, "reflectance_below_the_gap": 0.15, "electronic_polarisability_Å3_per_formula_unit": 29.9, "static_permittivity_tensor": [[12.5, 0, 0], [0, 13.0, 0], [0, 0, 12.1]], "electronic_permittivity_tensor": [[5.37, 0, 0], [0, 4.97, 0], [0, 0, 5.01]], "born_charges_e": [{"site": "Sr1", "mean": 2.53, "tensor": [[2.38, 0, 0], [0, 2.42, 0.28], [0, 0.25, 2.79]]}, {"site": "Sr2", "mean": 2.62, "tensor": [[2.57, 0, 0], [0, 2.67, -0.24], [0, 0.14, 2.63]]}, {"site": "Y", "mean": 3.46, "tensor": [[4.13, 0, 0], [0, 3.39, -0.39], [0, -0.37, 2.85]]}, {"site": "Ga", "mean": 2.5, "tensor": [[3.04, 0, 0], [0, 2.42, 0.17], [0, 0.27, 2.03]]}, {"site": "S1", "mean": -2.06, "tensor": [[-2.8, 0, 0], [0, -1.98, -0.04], [0, 0.02, -1.39]]}, {"site": "S2", "mean": -2.44, "tensor": [[-3.06, 0, 0], [0, -1.69, 0.05], [0, 0.06, -2.57]]}, {"site": "S3", "mean": -2.24, "tensor": [[-2.34, 0, 0], [0, -2.29, -0.1], [0, -0.19, -2.08]]}, {"site": "S4", "mean": -2.38, "tensor": [[-2.11, 0, 0], [0, -2.73, -0.08], [0, -0.08, -2.29]]}, {"site": "S5", "mean": -2.0, "tensor": [[-1.81, 0, 0], [0, -2.23, 0.13], [0, 0.15, -1.98]]}], "infrared_active_frequencies_cm-1": [51, 61, 61, 79, 84, 86, 92, 95, 99, 103, 104, 114, 116, 124, 125, 151, 156, 174, 174, 176, 194, 194, 197, 198, 215, 217, 225, 227, 236, 265, 265, 268, 273, 288, 291, 294, 300, 303, 315, 327, 387, 403], "permittivity_that_each_adds": [0.49, 0.06, 0.04, 0.73, 0.04, 0.04, 0.01, 0.41, 0.01, 0.0, 0.1, 0.25, 0.13, 0.16, 0.01, 0.01, 0.09, 0.01, 0.19, 0.06, 0.38, 0.07, 1.2, 0.03, 0.13, 0.75, 0.53, 0.18, 0.55, 0.03, 0.11, 0.14, 0.2, 0.01, 0.08, 0.0, 0.07, 0.0, 0.01, 0.05, 0.07, 0.01], "other_optical_frequencies_cm-1": [67, 78, 82, 107, 177, 192, 197, 236, 274], "highest_polar_longitudinal_frequency_cm-1": 406}, "ground_state": {"method": "r²SCAN", "program": "dft", "energy_above_hull_meV_per_atom": 19, "magnetic_order": "none"}, "notes_on_the_results": {"notes": ["The k-mesh may be coarse for the vibrations. It wasn't refined further, since a small error in their forces would change the static permittivity by under 4%.", "Of the 7.41 that the ions add to the mean permittivity, 1.20 comes from the vibration at 197 cm⁻¹ (kinetic energy 80% S and 14% Y), 0.75 from that at 217 cm⁻¹ (82% S and 10% Y) and 0.73 from that at 79 cm⁻¹ (36% Sr, 32% S, 19% Ga and 12% Y). The lowest vibration that adds 0.1 or more is at 51 cm⁻¹ (36% S, 24% Sr, 24% Y and 17% Ga), and adds 0.49. The polar vibrations' mean frequency, weighted by what each adds and taken over inverse squares, is 117 cm⁻¹.", "The lowest optical vibration's kinetic energy is 36% S, 24% Sr, 24% Y and 17% Ga, and the highest one's 67% S and 32% Ga."]}, "run_times": {"this_property": ["r²SCAN DFPT Γ-point phonons, permittivity and Born charges with their ground state (18 atoms, 40 k-points, further k-points of its own for the field's response): 1.8 min on 16 vCPUs (AMD EPYC)."]}}